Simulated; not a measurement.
{"formula": "Rb2KAg3P2", "space_group": "R-3m", "property": "orbital make-up of the electronic states", "method": {"name": "r²SCAN+rVV10, with Löwdin's projections of the states", "program": "our DFT code", "known_error": "In our tests on 61 crystals, our DFT code and VASP agreed within 0.05 eV on a centre and 1 point on a share nine times in ten, but another choice of orbitals often changes a share by 10 to 60% of itself, and typically moves a centre by 0.1 eV, or by 0.3 for an early metal's d and 0.7 for a metal's p."}, "notes": ["Our DFT code projects the states on free atoms' orbitals, made orthogonal by Löwdin's method, and our own script averages over energy, so counts and shares are approximate.", "A shell's centre is the mean energy of the middle 80% of its filled states, over all its element's atoms, and its marks are the means around their 10% and 90% points. Its count includes its share of the bonds, so a formally empty shell has one too.", "Energies are from the valence-band top, and states are counted down to −12 eV, or −17 for Rb 4p, K 3p and P 3p. A shell may have gaps between its marks, so its centre is a mean and needn't be a level. Weight in a distant band can pull a mark far out, and the centre too.", "The shares of the highest filled and the lowest empty state are means over any states that are degenerate with them. Those within 0.3 eV can differ, since a flatter band nearby can outweigh that state.", "These states are calculated without spin–orbit coupling, which would split Rb 4p.", "The remaining notes are on the crystal's structure and ground state.", "The gap in r²SCAN+rVV10 is typically 20 to 30% too narrow, by our tests."], "caution": "Some of these results are doubtful; see the notes after them.", "structure": {"cell": {"a": 6.032, "c": 20.938}, "sites": [["Rb", "6c", 0, 0, 0.4073], ["K", "3a", 0, 0, 0], ["Ag", "9d", 0.5, 0, 0.5], ["P", "6c", 0, 0, 0.249]], "relaxed_in": "r²SCAN+rVV10", "starting_structure": "a calculated one, made by putting other elements into a structure from the Materials Project or the Crystallography Open Database and relaxing it with the learned potential PET-OMat"}, "values": {"filled_shells": {"Rb 4p": {"electrons_per_atom": 6.0, "centre_eV": -11.36, "lower_mark_eV": -11.6, "upper_mark_eV": -11.1}, "K 3p": {"electrons_per_atom": 6.0, "centre_eV": -15.01, "lower_mark_eV": -15.1, "upper_mark_eV": -14.9}, "Ag 4d": {"electrons_per_atom": 9.8, "centre_eV": -3.98, "lower_mark_eV": -4.9, "upper_mark_eV": -3.0}, "P 3p": {"electrons_per_atom": 4.4, "centre_eV": -1.32, "lower_mark_eV": -4.5, "upper_mark_eV": -0.2}}, "shares_within_0.3_eV_of_the_valence_band_top_percent": {"P 3p": 69, "Ag 4d": 17, "the rest": 15}, "shares_within_0.3_eV_of_the_conduction_band_bottom_percent": {"P 3p": 10, "Ag 4d": 1, "the rest": 89}, "shares_of_the_highest_filled_state_percent": {"P 3p": 50, "Ag 4d": 27, "the rest": 23}, "shares_of_the_lowest_empty_state_percent": {"P 3p": 19, "the rest": 81}}, "ground_state": {"method": "r²SCAN+rVV10", "program": "our DFT code", "energy_above_hull_meV_per_atom": 29, "magnetic_order": "none"}, "notes_on_the_results": {"notes": ["The highest energy at which Rb 4p holds most of the states is −11.17 eV, and the next band begins 0.95 eV above that. The highest energy at which K 3p holds most of the states is −14.92 eV, and the next band begins 3.30 eV above that.", "The rest of the states lies in shells that aren't named, such as most elements' outer s, or in no orbital, as between the atoms. At the conduction-band bottom it is so large that the named shells are a poor description. Most metals' empty p shells aren't projected on, so their neighbours' counts and shares take in part of that weight."]}, "run_times": {"this_property": ["Our DFT code, r²SCAN+rVV10 single point with density of states (8 atoms, 5×5×5 k-mesh, 11×11×11 k-mesh for the density of states): 19 s on 16 vCPUs (Intel Xeon)."]}}